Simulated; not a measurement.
{"formula": "Li2TlPS4", "space_group": "I-42m", "property": "orbital make-up of the electronic states", "method": {"name": "r²SCAN, with Löwdin's projections of the states", "program": "our DFT code", "known_error": "In our tests on 61 crystals, our DFT code and VASP agreed within 0.05 eV on a centre and 1 point on a share nine times in ten, but another choice of orbitals often changes a share by 10 to 60% of itself, and typically moves a centre by 0.1 eV, or by 0.3 for an early metal's d and 0.7 for a metal's p."}, "notes": ["Our DFT code projects the states on free atoms' orbitals, made orthogonal by Löwdin's method, and our own script averages over energy, so counts and shares are approximate.", "A shell's centre is the mean energy of the middle 80% of its filled states, over all its element's atoms, and its marks are the means around their 10% and 90% points. Its count includes its share of the bonds, so a formally empty shell has one too.", "Energies are from the valence-band top, and states are counted down to −17 eV. A shell may have gaps between its marks, so its centre is a mean and needn't be a level. Weight in a distant band can pull a mark far out, and the centre too.", "The shares of the highest filled and the lowest empty state are means over any states that are degenerate with them. Those within 0.3 eV can differ, since a flatter band nearby can outweigh that state.", "These states are calculated without spin–orbit coupling, which would split Tl 6p.", "The remaining notes are on the crystal's structure and ground state.", "The gap in r²SCAN is typically 20 to 30% too narrow, by our tests."], "caution": "Some of these results are doubtful; see the notes after them.", "values": {"filled_shells": {"Tl 6s": {"electrons_per_atom": 1.9, "centre_eV": -3.81, "lower_mark_eV": -5.9, "upper_mark_eV": -0.5}, "Tl 6p": {"electrons_per_atom": 1.0, "centre_eV": null, "lower_mark_eV": null, "upper_mark_eV": -1.3}, "P 3p": {"electrons_per_atom": 2.8, "centre_eV": null, "lower_mark_eV": null, "upper_mark_eV": -4.5}, "S 3p": {"electrons_per_atom": 4.7, "centre_eV": -2.6, "lower_mark_eV": -6.0, "upper_mark_eV": -0.9}}, "shares_within_0.3_eV_of_the_valence_band_top_percent": {"S 3p": 74, "Tl 6s": 22, "Tl 6p": 1, "the rest": 2}, "shares_within_0.3_eV_of_the_conduction_band_bottom_percent": {"S 3p": 48, "Tl 6p": 2, "Tl 6s": 1, "P 3p": 1, "the rest": 48}, "shares_of_the_highest_filled_state_percent": {"S 3p": 78, "Tl 6s": 21, "the rest": 1}, "shares_of_the_lowest_empty_state_percent": {"S 3p": 49, "Tl 6s": 2, "the rest": 49}}, "structure": {"cell": {"a": 6.539, "c": 8.142}, "sites": [["Li", "4d", 0, 0.5, 0.25], ["Tl", "2a", 0, 0, 0], ["P", "2b", 0, 0, 0.5], ["S", "8i", 0.1825, 0.1825, 0.3564]], "relaxed_in": "r²SCAN", "starting_structure": "a calculated one from the Alexandria database"}, "ground_state": {"method": "r²SCAN", "program": "our DFT code", "energy_above_hull_meV_per_atom": 6, "magnetic_order": "none"}, "notes_on_the_results": {"notes": ["Part of Tl 6p lies far down, among the s bands, which pull its lower mark down to −13.4 eV, and can pull its centre too, which comes out at −4.30 eV, so neither is given as a value.", "Part of P 3p lies far down, among the s bands, which pull its lower mark down to −13.0 eV, and can pull its centre too, which comes out at −7.88 eV, so neither is given as a value.", "The rest of the states lies in shells that aren't named, such as most elements' outer s, or in no orbital, as between the atoms. At the conduction-band bottom it is so large that the named shells are a poor description. Most metals' empty p shells aren't projected on, so their neighbours' counts and shares take in part of that weight."]}, "run_times": {"this_property": ["Our DFT code, r²SCAN single point with density of states (8 atoms, 6×6×6 k-mesh, 12×12×12 k-mesh for the density of states): 17 s on 16 vCPUs (Intel Xeon)."]}}